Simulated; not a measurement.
{"formula": "Mo3Zn3C", "space_group": "Fd-3m", "property": "Bader charges", "method": {"name": "r²SCAN, with Bader's analysis of the density", "program": "our DFT code", "known_error": "In our tests on over 100 crystals, our DFT code's and VASP's mean charges of an element differed by 0.01 e in the median, and by about 0.3 e at most, in perchlorates, where our DFT code's match a calculation with all the electrons."}, "notes": ["Sites are numbered by element in the order of the structure's list, and are given only where an element's atoms differ by 0.05 e or more.", "A Bader charge is not an oxidation state: in a salt it's usually smaller, and in an alloy it also counts how the atoms share the space.", "Our own script averages the atoms' charges, and gives any maximum of the density on a bond between two like atoms of a non-metal or metalloid to those atoms.", "Electrons between the atoms, as in an electride, count as an atom's unless the density has a maximum there."], "caution": "The crystal's structure or ground state is in some doubt; see the notes after the results.", "structure": {"origin_choice": 2, "cell": {"a": 11.314}, "sites": [["Mo", "48f", 0.4363, 0.125, 0.125], ["Zn", "16c", 0, 0, 0], ["Zn", "32e", 0.2094, 0.2094, 0.2094], ["C", "16d", 0.5, 0.5, 0.5]], "relaxed_in": "r²SCAN", "starting_structure": "a calculated one from the Alexandria database"}, "values": {"mean_charges_e": {"Mo": 0.7, "Zn": -0.18, "C": -1.57}, "charges_of_unlike_sites_e": {"Zn1": -0.07, "Zn2": -0.23}, "mean_basin_volumes_Å3": {"Mo": 14.5, "Zn": 12.5, "C": 9.4}}, "ground_state": {"method": "r²SCAN", "program": "our DFT code", "energy_above_hull_meV_per_atom": 0, "magnetic_order": "none"}, "notes_on_the_results": {"notes": ["The remaining notes are on the crystal's structure and ground state.", "The ground state's bands, in r²SCAN, touch or overlap only slightly, and that functional can close a real gap."]}, "run_times": {"this_property": ["Our DFT code, r²SCAN single point with Bader charges (28 atoms, 6×6×6 k-mesh): 76 s on 4 vCPUs (Intel Xeon)."]}}